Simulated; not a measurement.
{"formula": "HfNiGa4", "space_group": "Cmcm", "property": "electric field gradients and quadrupole couplings", "method": {"name": "r²SCAN", "program": "our DFT code", "known_error": "In our tests on 74 crystals, 83 quadrupole couplings of various elements lay typically 10% from the measured ones, and within 25% four times in five, though small ones can be far off."}, "notes": ["The gradients are for atoms at rest. Vzz is the tensor's principal value of largest size. A coupling is the size of eQVzz/h, for the isotope's tabulated quadrupole moment Q (Stone, IAEA, INDC(NDS)-0833, 2021). A site's number counts its element's sites in the structure's order.", "Spin–orbit coupling is left out, which can move the gradients at and beside Hf. In our tests it moved some heavy elements' by next to nothing, and Bi's in Bi₂Se₃ by over half.", "The gradient at Ni is less sure than the known error says. In our repeats of gradients over 0.3 × 10²¹ V/m² that passed our other checks, our DFT code's and VASP's sizes differed by over a quarter at 17 of 48 sites of Ni and 12 of 44 of Ir, against 4% of all others."], "caution": "Some of these results are doubtful; see the notes after them.", "structure": {"cell": {"a": 3.911, "b": 14.631, "c": 6.512}, "sites": [["Hf", "4c", 0, 0.3811, 0.25], ["Ni", "4c", 0, 0.7251, 0.25], ["Ga", "4a", 0, 0, 0], ["Ga", "4c", 0, 0.5667, 0.25], ["Ga", "8f", 0, 0.1833, 0.0479]], "relaxed_in": "r²SCAN", "starting_structure": "a calculated one from the Alexandria database"}, "values": {"sites": {"Hf": {"Vzz_1e21_V_per_m2": 15.5, "asymmetry": 0.8, "isotope": "177Hf", "quadrupole_coupling_size_MHz": 1263, "highest_NQR_line_MHz": 252}, "Ni": {"Vzz_1e21_V_per_m2": -1.65, "asymmetry": 0.14, "isotope": "61Ni", "quadrupole_coupling_size_MHz": 6.48, "highest_NQR_line_MHz": 3.25}, "Ga1": {"Vzz_1e21_V_per_m2": 5.39, "asymmetry": 0.67, "Vzz_axis": "at 60° to its shortest bond (to Ga)", "isotope": "69Ga", "quadrupole_coupling_size_MHz": 22.3, "highest_NQR_line_MHz": 11.9}, "Ga2": {"Vzz_1e21_V_per_m2": -12.3, "asymmetry": 0.06, "Vzz_axis": "along b (towards a neighbouring Ni)", "isotope": "69Ga", "quadrupole_coupling_size_MHz": 50.7, "highest_NQR_line_MHz": 25.4}, "Ga3": {"Vzz_1e21_V_per_m2": 6.22, "asymmetry": 0.4, "Vzz_axis": "at 49° to its shortest bond (to Ni)", "isotope": "69Ga", "quadrupole_coupling_size_MHz": 25.7, "highest_NQR_line_MHz": 13.2}}}, "ground_state": {"method": "r²SCAN", "program": "our DFT code", "energy_above_hull_meV_per_atom": 103, "magnetic_order": "none"}, "notes_on_the_results": {"notes": ["By Löwdin's projections, Ga1's p orbital along the axis of Vzz holds 0.61 electrons, and the two across it 0.75 each on average; Ga2's p orbital along the axis of Vzz holds 0.87 electrons, and the two across it 0.64 each on average; Ga3's p orbital along the axis of Vzz holds 0.70 electrons, and the two across it 0.83 each on average. These counts move charge from anions to cations, so they compare only between sites with like neighbours, and to about 0.03 electron. In our tests such counts followed large changes of a gradient, but not always those of about 10%.", "At Hf and Ni, a coarser mesh of k-points may change the gradient by up to a quarter, or by 0.04 × 10²¹ V/m² where it is small."]}, "run_times": {"this_property": ["Our DFT code, r²SCAN single point with electric field gradients (12 atoms, 1,080 k-points): 28 s on 16 vCPUs (Intel Xeon).", "Our DFT code, r²SCAN single point with electric field gradients (12 atoms, 480 k-points): 78 s on 4 vCPUs (Intel Xeon).", "Our DFT code, r²SCAN single point (12 atoms, 480 k-points): 1.7 min on 4 vCPUs (Intel Xeon).", "Together these used 20 vCPU-minutes."]}}